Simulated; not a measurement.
{"formula": "LaY2ScTe4", "space_group": "P2/m", "property": "electric field gradients and quadrupole couplings", "method": {"name": "r²SCAN+rVV10", "program": "dft", "known_error": "In our tests on 74 crystals, 83 quadrupole couplings of various elements lay typically 10% from the measured ones, and within 25% four times in five, though small ones can be far off."}, "notes": ["The gradients are for atoms at rest. Vzz is the tensor's principal value of largest size. A coupling is the size of eQVzz/h, for the isotope's tabulated quadrupole moment Q (Stone, IAEA, INDC(NDS)-0833, 2021). A site's number counts its element's sites in the structure's order.", "Spin–orbit coupling is left out, which can move the gradients at and beside Te. In our tests it moved some heavy elements' by next to nothing, and Bi's in Bi₂Se₃ by over half."], "caution": "Some of these results are doubtful; see the notes after them.", "values": {"sites": {"La": {"Vzz_1e21_V_per_m2": 0.34, "asymmetry": 0.89, "isotope": "139La", "quadrupole_coupling_size_MHz": 1.71, "highest_NQR_line_MHz": 0.335}, "Y1": {"Vzz_1e21_V_per_m2": -0.3, "asymmetry": 0.47}, "Y2": {"Vzz_1e21_V_per_m2": 0.24, "asymmetry": 0.71}, "Sc": {"Vzz_1e21_V_per_m2": -0.22, "asymmetry": 0.02, "Vzz_axis": "at 26° to its shortest bond (to Te)", "isotope": "45Sc", "quadrupole_coupling_size_MHz": 1.18, "highest_NQR_line_MHz": 0.252}, "Te1": {"Vzz_1e21_V_per_m2": -8.72, "asymmetry": 0.07}, "Te2": {"Vzz_1e21_V_per_m2": 8.63, "asymmetry": 0.04}}}, "structure": {"cell": {"a": 7.537, "b": 4.347, "c": 7.584, "beta": 109.3}, "sites": [["La", "1a", 0, 0, 0], ["Y", "1e", 0.5, 0.5, 0], ["Y", "1g", 0.5, 0, 0.5], ["Sc", "1f", 0, 0.5, 0.5], ["Te", "2m", 0.2461, 0, 0.7353], ["Te", "2n", 0.2562, 0.5, 0.2658]], "relaxed_in": "r²SCAN+rVV10", "starting_structure": "a calculated one from the Alexandria database"}, "ground_state": {"method": "r²SCAN+rVV10", "program": "dft", "energy_above_hull_meV_per_atom": 68, "magnetic_order": "none"}, "notes_on_the_results": {"notes": ["At Sc, a coarser mesh of k-points changes the gradient by 24%.", "At La, Y1, Y2, Te1 and Te2, a coarser mesh of k-points may change the gradient by up to a quarter, or by 0.04 × 10²¹ V/m² where it is small.", "Where the asymmetry is near 1, Vzz's sign and axis say little."]}, "run_times": {"this_property": ["r²SCAN+rVV10 single point with electric field gradients, 2 runs (8 atoms): 19 s (864 k-points) and 45 s (1,760 k-points) on 16 vCPUs."]}}